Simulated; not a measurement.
{"step": "MoCl5* → MoCl4* + Cl*", "covered_by": "Al*, 6 in the cell, or 5.4 a nm²", "face": "Mo(321)", "about": "Part of a network of reactions for the thermal atomic layer deposition of Mo on itself. The slab was cut from the crystal at rev-vdW-DF2's lattice (a = 3.149 Å), and is 8.2 Å thick, with its lowest 45% of atoms held. It has narrow (110) terraces, between close-packed steps. In rev-vdW-DF2's tests of this slab with Cl, CO and an adatom, a finer k-mesh than the energies' moved an energy of adsorption by up to 0.02 eV (0.9%), a wider cell (where the site was the same) by 0.010 eV (0.5%), and more held layers by 0.007 eV (0.4%), where the percentages are of those energies' mean size.", "method": "Plane-wave PAW DFT in our DFT code. rev-vdW-DF2 made the structures and vibrations, from starts that learned potentials proposed, and r²SCAN+rVV10, optB88-vdW and RPBE are single points on those structures. optB88-vdW is close kin to rev-vdW-DF2, so their agreement shows little. RPBE has no dispersion, so it binds large fragments too weakly, to the slab and to each other. A star marks what is adsorbed. Energies are electronic, with no zero-point energy unless they say so. PET-MAD ran with D3 dispersion. The slab is Mo66, with its lowest 30 atoms held, in a cell of 1.11 nm² by 25 Å, with a dipole correction. Its k-mesh is 2×2 shifted for structures and 3×3 for energies, which are extrapolated from a Gaussian smearing of 0.2 eV. Each energy had a search for lower electronic states. rev-vdW-DF2's also tested for a magnet, and the other methods have spin only where it found one. In a bond or a structure the slab's atoms are marked (s) and the layer's (l), and z is from the slab's highest atom under the layer alone. Atoms count as bonded within 1.22 times the sum of their covalent radii plus 0.1 Å, and hollows of different stacking aren't told apart. Wavenumbers are with the slab held still, so by the reduced mass the stretch of a bond to one of its atoms is too low, by up to about half where that atom is much the lighter. The layer is held still too, so the stretch of a heavy atom's bond to one of its light atoms can be several times too low. The layer serves as the surface. Its atoms stay near their places in the lowest arrangement found in which all touch the slab, and none of the slab's moves by over about 1.8 Å. Each energy is taken against that layer alone. Whatever the equation names is added to the whole layer. Whether such a layer would form, or last at a process's temperature, isn't tested here. Each reactant and product is at its lowest found, in a cell of its own with the whole layer.", "the_layer_alone_in_rev-vdW-DF2": {"copies_by_their_bonds": {"Al to 6 Mo": 6}, "contacts_of_bonding_length_between_copies": {"Al–Al": 6}}, "search": "The learned potential PET-MAD began 18 scans and 40 guesses with the bonds half made, and refined the lowest. DFT tried 3 of its lowest paths, and a lower one may exist. Moves between sites are taken to be faster than the step.", "known_errors": ["Against 15 barriers of small molecules on Ru, Rh, Ir and NiAl, derived from measurements (three are those of functionals that match molecular beams, one of them RPBE), the mean absolute error was 0.41 eV (46% of the mean size) in rev-vdW-DF2, 0.50 (55%) in r²SCAN+rVV10, 0.35 (39%) in optB88-vdW and 0.16 (18%) in RPBE. On average rev-vdW-DF2 put the 7 from the gas 0.56 eV (77%) too low, the 5 splittings on the surface 0.29 eV (31%) too low and the 3 recombinations 0.28 eV (22%) too high. In rev-vdW-DF2, 29 differences between them of over 0.2 eV (0.87 on average) were 58% off, and 86% had the right sign. So rev-vdW-DF2 missed our pass mark (0.2 eV and 25%, with differences under 50% off and 85% right in sign). RPBE met it. Trends between faces are barely tested. No measured case had a halogen, a precursor or a large ligand, or was on Mo or a silicide.", "In all 26 whole reactions that were checked against tabulated enthalpies (of metal halides, carbonyls and RuO₄), all four methods put the way from the gaseous precursor to the film too far uphill, by a mean 1.6 to 1.9 eV a molecule (47% to 57% of the mean size). Their spread doesn't show this error, and how it's shared among the steps is unknown.", "That check is of clean faces. Among spectators only two values were checked, water's binding among O on Ru and CO's barrier to burning among O on Rh (with 0.44 of a layer, against the measured 0.5), and the mean absolute error was 0.18 eV (20% of the mean size) in rev-vdW-DF2, 0.33 (37%) in r²SCAN+rVV10, 0.18 (21%) in optB88-vdW and 0.27 (30%) in RPBE. These are too few for a pass.", "A lower arrangement may exist. A fragment that is no step's reactant has seldom had such a start.", "Of 161 random states and tops on covered faces, a search twice as long from another seed found one lower by over 0.1 eV for 29 (18%), by 1.12 eV at most, and only a higher one for 25. It found one for 1 of the 2 that had none.", "In 14 random cases with no spin in the narrower cells, VASP's r²SCAN+rVV10 gave the saddles' heights over their two ends within 0.008 eV of this program's on average (1.0% of their mean size), and 0.04 eV at worst."], "outcome": "The top is a saddle that was converged on DFT's forces, with a negative curvature along its mode. DFT relaxations from its two sides gave the structures before and after it. Those could stop at 0.05 eV/Å, so either may be a shelf and no true minimum.", "top_above_the_reactants_eV": {"covered": {"rev-vdW-DF2": 0.11, "r²SCAN+rVV10": -0.08, "optB88-vdW": 0.08, "RPBE": -0.05, "range": "0.19 eV, of values near zero (0.19 eV without RPBE)"}, "clean": {"rev-vdW-DF2": 0.0, "r²SCAN+rVV10": -0.01, "optB88-vdW": 0.0, "RPBE": 0.0}}, "top_above_the_free_molecule_eV": {"covered": {"rev-vdW-DF2": -4.82, "r²SCAN+rVV10": -5.23, "optB88-vdW": -4.81, "RPBE": -3.02, "range": "2.21 eV, 49% of their mean size (0.42 eV without RPBE)", "signs": "agree"}, "clean": {"rev-vdW-DF2": -7.03, "r²SCAN+rVV10": -7.65, "optB88-vdW": -6.9, "RPBE": -4.84}}, "rise_of_the_top_from_the_clean_face_eV": {"rev-vdW-DF2": 2.2, "r²SCAN+rVV10": 2.42, "optB88-vdW": 2.09, "RPBE": 1.83, "range": "0.59 eV, 28% of their mean size (0.33 eV without RPBE)", "signs": "agree"}, "rates": {"about": "By transition-state theory, at kT/h over the highest in free energy of the top and the two sides, with no tunnelling, diffusion or count of equivalent paths. Where two fragments meet, a constant is per site, and is to be multiplied by both coverages. The adsorbate's atoms vibrate harmonically on a rigid slab, with imaginary modes and those under 50 cm⁻¹ raised to that, which understates the entropy of what is loosely bound. They leave out the layer's own vibrations and the entropy of its arrangements. The products apart have no energy here, so no rise to them is counted.", "°C": [200, 300, 400], "forward": {"rev-vdW-DF2_zero_point_change_to_the_top_eV": 0.0, "rev-vdW-DF2_prefactor_over_the_top_at_300_°C_per_s": "2.1e+12", "log10_rate_constant_per_s": {"rev-vdW-DF2": [11.1, 11.4, 11.5], "r²SCAN+rVV10": [13.0, 13.1, 13.0], "optB88-vdW": [11.5, 11.6, 11.7], "RPBE": [12.9, 12.8, 12.8], "range": [1.9, 1.7, 1.5], "range_without_RPBE": [1.9, 1.7, 1.5]}}, "from_the_gas": {"about": "Of an ideal gas that is trapped at every collision, and then either leaves or takes this step, on 15 sites a nm².", "collisions_per_site_and_s_at_10_Pa": [4900.0, 4400.0, 4100.0], "log10_chance_per_collision": {"rev-vdW-DF2": [0.0, 0.0, 0.0], "r²SCAN+rVV10": [0.0, 0.0, 0.0], "optB88-vdW": [0.0, 0.0, 0.0], "RPBE": [0.0, 0.0, 0.0], "range": [0.0, 0.0, 0.0], "range_without_RPBE": [0.0, 0.0, 0.0]}}}, "in_rev-vdW-DF2": {"apart": {"MoCl5*": "Mo to 1 Al and 4 Mo; Cl to 1 Mo; Cl to 1 Al; Cl to 2 Mo; Cl to 2 Al", "MoCl4*": "Mo to 2 Al and 3 Mo; Cl to 1 Al (×2); Cl to 1 Mo (×2)"}, "along_the_path": {"before": {"eV_against_the_top_on_the_structures_mesh": -0.06, "parting_Mo1–Cl3_Å": 2.56, "bonded": "Mo to 2 Al and 2 Mo; Cl to 1 Al (×2); Cl to 2 Mo; Cl to 1 Mo"}, "top": {"eV_against_the_top_on_the_structures_mesh": 0.0, "parting_Mo1–Cl3_Å": 2.87, "bonded": "Mo to 2 Al and 2 Mo; Cl to 1 Al (×2); Cl to 3 Mo; Cl to 1 Mo"}, "after": {"eV_against_the_top_on_the_structures_mesh": -0.41, "parting_Mo1–Cl3_Å": 4.12, "bonded": "Mo to 2 Al and 2 Mo; Cl to 1 Al (×2); Cl to 3 Mo; Cl to 2 Mo"}}, "at_the_top": {"bonds_to_the_slab_Å": {"Mo1–Mo(s)": [2.56, 3.05], "Mo1–Al(l)": [2.73, 3.08], "Cl2–Al(l)": [2.26], "Cl3–Mo(s)": [2.47, 2.54, 2.86], "Cl4–Mo(s)": [2.44], "Cl5–Al(l)": [2.36]}, "own_bonds_Å": {"Mo1–Cl2": 2.56, "Mo1–Cl3": 2.87, "Mo1–Cl4": 2.43, "Mo1–Cl5": 2.48, "Mo1–Cl6": 2.36}, "bader_charge_e": -2.13, "bader_charges_e": {"Mo1": 0.92, "Cl2": -0.73, "Cl3": -0.58, "Cl4": -0.54, "Cl5": -0.68, "Cl6": -0.52}, "work_function_eV": {"the_layer_alone": 4.58, "with_it": 5.48}, "moment_of_the_cell_μB": 0.92, "wavenumbers_cm-1": "43i 45 62 74 91 124 128 145 154 163 169 191 231 245 258 270 280 337", "structure_Å": "Mo1 0.00 0.00 2.46; Cl2 -0.31 2.44 3.18; Cl3 -2.76 0.39 1.79; Cl4 0.56 -2.36 2.42; Cl5 2.35 0.39 3.13; Cl6 -1.05 -0.49 4.51; Mo(s) -0.91 0.12 0.07; Mo(s) 1.03 -1.68 0.13; Al(l) -0.02 2.69 0.96; Al(l) 2.02 0.88 0.85; Mo(s) -3.89 -0.46 -0.70; Mo(s) -2.95 2.09 0.01"}}, "notes": ["On the clean face, the saddle's mode hardly changes the reacting Mo–Cl distance, so it's mainly another motion, such as a turn, a slide or an approach to the slab.", "The top's structure and vibrations were found without spin. Its single point has spin, which lowers it by 0.03 eV in rev-vdW-DF2.", "Where a top lies below the reactants or the products, the barrier is only the rise to the higher of those."], "doubts": ["Some of these results are doubtful; see the notes after them."], "notes_on_the_results": {"doubts": ["On PET-MAD 81 of 112 starts of MoCl5* broke up, so it may split as it lands. Its state is only the lowest that stayed whole.", "In rev-vdW-DF2 2 of 6 starts of MoCl5* on the clean face didn't stay as they were. The lowest of those became MoCl* + 4 Cl*, 2.03 eV below the given state, which may be short-lived.", "On PET-MAD 99 of 112 starts of MoCl5* on the clean face broke up, so it may split as it lands. Its state is only the lowest that stayed whole.", "On PET-MAD 49 of 112 starts of MoCl4* broke up, so it may split as it lands. Its state is only the lowest that stayed whole.", "In rev-vdW-DF2 1 of 5 starts of MoCl4* on the clean face didn't stay as they were. The lowest of those became MoCl2* + 2 Cl*, 1.58 eV below the given state, which may be short-lived.", "On PET-MAD 82 of 112 starts of MoCl4* on the clean face broke up, so it may split as it lands. Its state is only the lowest that stayed whole."]}, "run_times": ["a search for a fragment's layers with the learned potential PET-MAD (90 atoms): 1,869 s on 16 vCPUs (AMD EPYC).", "anneals by molecular dynamics, and relaxations with a learned potential, and not DFT (72 atoms): 137 s on one shared H100.", "relaxations with a learned potential, and not DFT (72 atoms): 1 s on one shared H100.", "rev-vdW-DF2 relaxation of a slab in our DFT code, 2 runs (72 atoms): 75 to 82 s each on 16 vCPUs (AMD EPYC).", "rev-vdW-DF2 single point on a slab in our DFT code, with a search for lower electronic states, 3 runs (72 to 78 atoms): 49 to 532 s each on 16 vCPUs (AMD EPYC, Intel Xeon).", "a search for a fragment's poses with the learned potential PET-MAD (78 atoms): 762 s on 16 vCPUs (Intel Xeon).", "a search for a step's saddles with the learned potential PET-MAD (78 atoms): 533 s on 16 vCPUs (AMD EPYC).", "rev-vdW-DF2 search for a saddle and its ends in our DFT code, with the learned potential PET-MAD choosing the steps (78 atoms): 1,687 s on 16 vCPUs (AMD EPYC).", "r²SCAN+rVV10 single point on a slab in our DFT code, with a search for lower electronic states, 2 runs (72 to 78 atoms): 114 to 1,564 s each on 16 vCPUs (AMD EPYC).", "optB88-vdW single point on a slab in our DFT code, with a search for lower electronic states, 2 runs (72 to 78 atoms): 66 to 362 s each on 16 vCPUs (AMD EPYC).", "RPBE single point on a slab in our DFT code, with a search for lower electronic states, 2 runs (72 to 78 atoms): 54 to 585 s each on 16 vCPUs (AMD EPYC, Intel Xeon).", "rev-vdW-DF2 force constants of an adsorbate by finite differences in our DFT code (78 atoms): 1,068 s on 16 vCPUs (Intel Xeon)."]}